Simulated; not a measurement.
{"formula": "In2Sn5", "space_group": "R-3m", "property": "electric field gradients and quadrupole couplings", "method": {"name": "r²SCAN", "program": "dft", "known_error": "In our tests on 74 crystals, 83 quadrupole couplings of various elements lay typically 10% from the measured ones, and within 25% four times in five, though small ones can be far off."}, "notes": ["The gradients are for atoms at rest. Vzz is the tensor's principal value of largest size. A coupling is the size of eQVzz/h, for the isotope's tabulated quadrupole moment Q (Stone, IAEA, INDC(NDS)-0833, 2021). A site's number counts its element's sites in the structure's order.", "Spin–orbit coupling is left out, which can move the gradients at and beside In and Sn. In our tests it moved some heavy elements' by next to nothing, and Bi's in Bi₂Se₃ by over half.", "The remaining notes are on the crystal's structure and ground state.", "r²SCAN puts grey tin, the reference for Sn, about 0.1 eV per atom too far below white tin, the metal (against the real difference in Mehl et al., arXiv:2010.07168). So a metal's formation energy can be about 0.1 eV too high for each Sn atom, as our fit to measured intermetallics also finds, with a wide scatter. That changes its energy above the hull only where elemental Sn is a competing phase."], "caution": "Some of these results are doubtful; see the notes after them.", "structure": {"cell": {"a": 5.339, "c": 22.969}, "sites": [["In", "6c", 0, 0, 0.1417], ["Sn", "3a", 0, 0, 0], ["Sn", "6c", 0, 0, 0.2848], ["Sn", "6c", 0, 0, 0.4248]], "relaxed_in": "r²SCAN", "starting_structure": "a calculated one from the Alexandria database"}, "values": {"sites": {"In": {"Vzz_1e21_V_per_m2": -1.8, "asymmetry": 0.0, "Vzz_axis": "along c (towards a neighbouring Sn)", "isotope": "115In", "quadrupole_coupling_size_MHz": 33.6, "highest_NQR_line_MHz": 5.61}, "Sn1": {"Vzz_1e21_V_per_m2": -2.02, "asymmetry": 0.0}, "Sn2": {"Vzz_1e21_V_per_m2": -1.81, "asymmetry": 0.0}, "Sn3": {"Vzz_1e21_V_per_m2": 0.58, "asymmetry": 0.0}}}, "ground_state": {"method": "r²SCAN", "program": "dft", "energy_above_hull_meV_per_atom": 179, "magnetic_order": "none"}, "notes_on_the_results": {"notes": ["By Löwdin's projections, In's p orbital along the axis of Vzz holds 0.56 electrons, and the two across it 0.54 each on average. These counts move charge from anions to cations, so they compare only between sites with like neighbours, and to about 0.03 electron. In our tests an imbalance of under 0.2 electron followed the gradient poorly.", "At Sn1, Sn2 and Sn3, a coarser mesh of k-points may change the gradient by up to a quarter, or by 0.04 × 10²¹ V/m² where it is small."]}, "run_times": {"this_property": ["r²SCAN single point with electric field gradients, 2 runs (7 atoms): 7 s (1,323 k-points) and 12 s (2,560 k-points) on 16 vCPUs (AMD EPYC).", "r²SCAN single point (7 atoms, 500 k-points): 16 s on 4 vCPUs (AMD EPYC).", "Together these used 6.1 vCPU-minutes."]}}